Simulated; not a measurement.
{"formula": "La2FeAl", "space_group": "Cm", "property": "Bader charges", "method": {"name": "r²SCAN, with Bader's analysis of the density", "program": "our DFT code", "known_error": "In our tests on over 100 crystals, our DFT code's and VASP's mean charges of an element differed by 0.01 e in the median, and by about 0.3 e at most, in perchlorates, where our DFT code's match a calculation with all the electrons."}, "notes": ["A Bader charge is not an oxidation state: in a salt it's usually smaller, and in an alloy it also counts how the atoms share the space.", "Our own script averages the atoms' charges, and gives any maximum of the density on a bond between two like atoms of a non-metal or metalloid to those atoms.", "Electrons between the atoms, as in an electride, count as an atom's unless the density has a maximum there.", "The remaining notes are on the crystal's structure and ground state.", "r²SCAN puts the magnetic metals Cr, Fe and Co too low in energy beside many of their compounds, so one that has been made can seem unstable, most of all where that element is among its competing phases.", "r²SCAN can give a metal moments that are too large, or that the real one lacks, and can choose the wrong order."], "caution": "The crystal's structure or ground state is in some doubt; see the notes after the results.", "structure": {"cell": {"a": 8.334, "b": 3.625, "c": 7.726, "beta": 106.78}, "sites": [["La", "2a", 0, 0, 0], ["La", "2a", 0.1466, 0, 0.5516], ["Fe", "2a", 0.4744, 0, 0.2713], ["Al", "2a", 0.7743, 0, 0.2785]], "relaxed_in": "r²SCAN", "starting_structure": "a calculated one from the Alexandria database"}, "values": {"mean_charges_e": {"La": 0.71, "Fe": -1.91, "Al": 0.49}, "mean_basin_volumes_Å3": {"La": 34.5, "Fe": 25.4, "Al": 17.4}}, "ground_state": {"method": "r²SCAN", "program": "our DFT code", "energy_above_hull_meV_per_atom": 230, "magnetic_order": "ferromagnetic", "kind_of_order_is_decided_in_this_method": false}, "notes_on_the_results": {"notes": ["The remaining notes are on the crystal's structure and ground state.", "The magnetic order is undecided, since the lowest states are too close to rank with confidence."]}, "run_times": {"this_property": ["Our DFT code, r²SCAN single point with Bader charges (4 atoms, 2,304 k-points, spin-polarised): 99 s on 16 vCPUs (AMD EPYC)."]}}